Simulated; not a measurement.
{"material": "Aem2 Ta₃S₂(010) on P6₃/mmc Ti(0001)", "family": "joints between two conductors", "design": {"substrate": "Ti", "film": "Ta3S2", "fit": 1}, "method": "One abrupt interface between two stoichiometric slabs in vacuum, at 0 K, with the film strained to the substrate. Indices are on the axes of each space group's standard setting. Each crystal was relaxed beforehand in r²SCAN+rVV10 in VASP. The learned potential PET-MAD ranked its faces and endings, and with D3 chose the arrangement, and but for magnetic metals and some other magnets set the film's thinning and inner displacements and each slab's far face, which DFT holds as they are. r²SCAN+rVV10 in our DFT code (PAW, 480 eV, dipole correction) relaxed up to 6 Å on each side of the interface, and the same atoms of each slab alone, for up to three pairs of endings. The values are those of the pair with the highest work of separation less the cost of its two cuts, which is the potential's less what the bare slabs gain in DFT.", "check_against_measurements": {"summary": "The works were compared with published values for 30 pairs. The 6 pairs of solid elements, whose values rest on estimated surface energies, were 0.27 J/m² off (root mean square), but the 24 of a metal on a carbide, nitride or boride, mostly measured as liquid drops and then raised by 28% (the median by which the solid metals' calculated surface energies exceed their liquids' measured surface tensions), were 1.3 J/m² too high on average, and their differences hardly beat predicting none (1.15 against 1.26 J/m²). The work functions of 41 faces, nearly all of elements, were 0.31 eV off, and 0.11 eV too low on average. Works between other compounds, and the distance, are unchecked. About a fifth of the library was added after this comparison: most of its magnets, ordered alloys and semimetals, every crystal of over 24 atoms, and those with Pr, Nd or a noble gas.", "properties": {"work of separation": {"bar": "missed, with an error in a change of 1.18 J/m², against a bar of 0.45 and 1.44 for predicting no change", "least_change_taken_as_resolved": "1.45 J/m²"}, "contact potential": {"bar": "missed, with an error in a change of 0.41 eV, against a bar of 0.30 and 0.82 for predicting no change", "least_change_taken_as_resolved": "0.45 eV"}}}, "warnings": ["Nothing tests how far the two crystals would react in time, or whether this interface could be grown. Other faces, endings or oxygen contents can give very different values."], "substrate": {"formula": "Ti", "space_group": "P6_3/mmc", "lattice_lengths_A": [2.93, 2.93, 4.638], "face": "(0001)", "cells_in_the_ending": 1, "outer_planes_before_relaxing": "Ti, Ti at 2.3 Å", "bare_work_function_eV": 4.68}, "film": {"formula": "Ta3S2", "space_group": "Aem2", "lattice_lengths_A": [7.476, 17.226, 5.619], "face": "(010)", "cells_in_the_ending": 1, "outer_planes_before_relaxing": "S₂, Ta₂S₂ at 1.2 Å, Ta₂ at 2.2 Å", "on_the_relaxed_bare_face": "each element's outermost atom lies at a depth of 0.0 Å for S and 1.3 Å for Ta", "note": "The lattice lengths are the unstrained crystal's, and the bare levels the strained film's.", "bare_work_function_eV": 4.98}, "fit": "2 cells of Ta₃S₂(010) on 12 of Ti(0001), with [001] along [11-20], in 89.2 Å² and 140 atoms; the film is strained by +4.3% and +1.8% in the plane and −1.7% along its normal", "values": {"work_of_separation_J_per_m2": 2.63, "shortest_distance_across_A": 2.32, "contact_potential_eV": 0.3}, "standard_errors": {}, "definitions": {"work_of_separation_J_per_m2": "The energy to part the interface into two relaxed slabs, with the film still strained.", "shortest_distance_across_A": "The shortest distance between an atom of the substrate and one of the film.", "contact_potential_eV": "The film's work function less the substrate's, on the bare faces that join."}, "search": ["the learned potential PET-MAD, with D3's dispersion, relaxed 32 placings, and has a work of separation of 3.17 J/m² for this one", "Ti ends, before relaxing and in one cell of its face, in Ti, Ti at 2.3 Å", "Ta₃S₂ ends, before relaxing and in one cell of its face, in S₂, Ta₂S₂ at 1.2 Å, Ta₂ at 2.2 Å"], "other_endings": [], "bonding": "shortest distance across 2.32 Å (S–Ti, the film's atom first); contacts within 1.17 times their covalent radii and 0.7 Å of both atoms' shortest: S–Ti 20.2 per nm² at 2.32–2.87 Å, Ta–Ti 3.4 per nm² at 3.00–3.21 Å", "structure": {"cell_A": [[-5.86, 0.0, 0.0], [0.0, -15.225, 0.0], [0.0, 0.0, 40.32]], "symbols": "Ti Ti Ti Ti Ti Ti Ti Ti Ti Ti Ti Ti Ti Ti Ti Ti Ti Ti Ti Ti Ti Ti Ti Ti Ti Ti Ti Ti Ti Ti Ti Ti Ti Ti Ti Ti Ti Ti Ti Ti Ti Ti Ti Ti Ti Ti Ti Ti Ti Ti Ti Ti Ti Ti Ti Ti Ti Ti Ti Ti S S Ta Ta S S Ta Ta Ta Ta Ta Ta Ta Ta S S Ta Ta S S S S Ta Ta S S Ta Ta Ta Ta Ta Ta Ta Ta S S Ta Ta S S S S Ta Ta S S Ta Ta Ta Ta Ta Ta Ta Ta S S Ta Ta S S S S Ta Ta S S Ta Ta Ta Ta Ta Ta Ta Ta S S Ta Ta S S", "substrate_atoms": 60, "positions_from_the_learned_potential_A": [[-2.94, -11.84, 7.13], [-4.39, -11.0, 9.3], [-2.93, -11.84, 11.66], [-4.43, -11.0, 14.0], [-2.8, -11.79, 16.29], [-0.01, -11.84, 7.13], [-1.46, -11.0, 9.3], [0.0, -11.84, 11.66], [-1.47, -11.1, 13.96], [-5.86, -11.83, 16.61], [-1.47, -9.3, 7.13], [-2.93, -8.46, 9.3], [-1.46, -9.3, 11.66], [-2.79, -8.41, 13.91], [-1.24, -9.39, 15.99], [-2.94, -6.77, 7.13], [-4.39, -5.92, 9.3], [-2.93, -6.77, 11.66], [-4.29, -6.02, 14.02], [-2.98, -6.8, 16.6], [-4.4, -9.3, 7.13], [-5.86, -8.46, 9.3], [-4.39, -9.3, 11.66], [-5.79, -8.44, 13.83], [-4.23, -9.2, 15.99], [-0.01, -6.77, 7.13], [-1.46, -5.92, 9.3], [-5.86, -6.77, 11.66], [-1.41, -5.91, 14.11], [-5.76, -6.89, 16.25], [-1.47, -4.23, 7.13], [-2.93, -3.38, 9.3], [-1.46, -4.23, 11.66], [-2.91, -3.38, 14.03], [-1.56, -4.29, 16.41], [-2.94, -1.69, 7.13], [-4.39, -0.85, 9.3], [-2.93, -1.69, 11.66], [-4.53, -0.81, 14.0], [-3.12, -1.65, 16.17], [-4.4, -4.23, 7.13], [-5.86, -3.38, 9.3], [-4.39, -4.23, 11.66], [-5.86, -3.43, 14.01], [-4.46, -4.44, 16.21], [-0.01, -1.69, 7.13], [-1.46, -0.85, 9.3], [-5.86, -1.69, 11.66], [-1.54, -0.82, 13.91], [-0.22, -1.77, 16.21], [-1.47, -14.38, 7.13], [-2.93, -13.53, 9.3], [-1.46, -14.38, 11.66], [-3.01, -13.54, 14.0], [-1.42, -14.21, 16.13], [-4.4, -14.38, 7.13], [-5.86, -13.53, 9.3], [-4.39, -14.38, 11.66], [-5.86, -13.47, 14.0], [-4.39, -14.3, 16.38], [-1.39, -10.44, 33.19], [-4.32, -0.52, 33.19], [-5.19, -10.03, 31.93], [-2.27, -0.93, 31.93], [-4.42, -12.38, 31.94], [-1.5, -13.8, 31.94], [-2.27, -11.41, 31.04], [-5.21, -14.77, 31.05], [-0.78, -9.32, 29.59], [-3.71, -1.64, 29.59], [-5.11, -11.88, 29.64], [-2.18, -14.3, 29.64], [-5.25, -14.76, 28.22], [-2.33, -11.43, 28.22], [-1.54, -13.75, 27.37], [-4.47, -12.44, 27.37], [-2.3, -0.88, 27.22], [-5.23, -10.07, 27.22], [-4.44, -0.38, 26.09], [-1.51, -10.58, 26.09], [-4.43, -10.58, 24.71], [-1.51, -0.38, 24.71], [-2.29, -10.07, 23.58], [-5.22, -0.89, 23.58], [-1.53, -12.44, 23.43], [-4.47, -13.75, 23.43], [-5.25, -11.43, 22.57], [-2.32, -14.76, 22.57], [-3.68, -9.36, 21.21], [-0.82, -1.65, 21.23], [-2.06, -11.95, 21.08], [-5.19, -14.25, 21.15], [-2.36, -14.7, 19.83], [-5.34, -11.5, 19.81], [-4.48, -13.73, 18.81], [-1.53, -12.46, 18.52], [-5.34, -0.83, 18.91], [-2.16, -10.04, 18.8], [-1.64, -0.56, 17.77], [-4.26, -10.64, 17.83], [-1.39, -2.83, 33.19], [-4.32, -8.13, 33.19], [-5.19, -2.42, 31.93], [-2.27, -8.54, 31.93], [-4.42, -4.77, 31.94], [-1.5, -6.19, 31.94], [-2.27, -3.8, 31.04], [-5.21, -7.16, 31.05], [-0.78, -1.7, 29.59], [-3.71, -9.25, 29.59], [-5.11, -4.27, 29.64], [-2.18, -6.69, 29.64], [-5.25, -7.14, 28.22], [-2.33, -3.82, 28.22], [-1.54, -6.14, 27.37], [-4.47, -4.82, 27.37], [-2.3, -8.5, 27.22], [-5.23, -2.46, 27.22], [-4.44, -7.99, 26.09], [-1.51, -2.96, 26.09], [-4.43, -2.97, 24.71], [-1.51, -7.99, 24.71], [-2.29, -2.46, 23.58], [-5.22, -8.5, 23.58], [-1.53, -4.83, 23.43], [-4.47, -6.13, 23.43], [-5.25, -3.81, 22.57], [-2.32, -7.14, 22.57], [-3.75, -1.7, 21.23], [-0.75, -9.21, 21.2], [-2.27, -4.32, 21.16], [-5.0, -6.61, 21.07], [-2.43, -7.07, 19.8], [-5.3, -3.85, 19.8], [-4.48, -6.1, 18.5], [-1.57, -4.84, 18.83], [-5.09, -8.53, 18.79], [-2.37, -2.51, 18.92], [-1.35, -7.94, 17.81], [-4.51, -2.76, 17.76]], "relaxed_positions_A": [[-2.94, -11.84, 7.13], [-4.39, -11.0, 9.3], [-2.93, -11.84, 11.66], [-4.45, -11.01, 13.96], [-2.88, -11.81, 16.26], [-0.01, -11.84, 7.13], [-1.46, -11.0, 9.3], [0.0, -11.84, 11.66], [-1.49, -11.11, 13.96], [-6.01, -11.88, 16.62], [-1.47, -9.3, 7.13], [-2.93, -8.46, 9.3], [-1.46, -9.3, 11.66], [-2.85, -8.39, 13.91], [-1.31, -9.38, 15.99], [-2.94, -6.77, 7.13], [-4.39, -5.92, 9.3], [-2.93, -6.77, 11.66], [-4.36, -6.01, 13.98], [-3.04, -6.79, 16.56], [-4.4, -9.3, 7.13], [-5.86, -8.46, 9.3], [-4.39, -9.3, 11.66], [-5.85, -8.41, 13.82], [-4.3, -9.22, 15.98], [-0.01, -6.77, 7.13], [-1.46, -5.92, 9.3], [-5.86, -6.77, 11.66], [-1.48, -5.9, 14.13], [-5.79, -6.89, 16.25], [-1.47, -4.23, 7.13], [-2.93, -3.38, 9.3], [-1.46, -4.23, 11.66], [-2.92, -3.37, 14.0], [-1.57, -4.21, 16.41], [-2.94, -1.69, 7.13], [-4.39, -0.85, 9.3], [-2.93, -1.69, 11.66], [-4.47, -0.79, 14.02], [-3.04, -1.61, 16.21], [-4.4, -4.23, 7.13], [-5.86, -3.38, 9.3], [-4.39, -4.23, 11.66], [-5.86, -3.42, 14.0], [-4.43, -4.41, 16.13], [-0.01, -1.69, 7.13], [-1.46, -0.85, 9.3], [-5.86, -1.69, 11.66], [-1.5, -0.88, 13.89], [-0.13, -1.73, 16.23], [-1.47, -14.38, 7.13], [-2.93, -13.53, 9.3], [-1.46, -14.38, 11.66], [-3.05, -13.54, 13.95], [-1.53, -14.25, 15.98], [-4.4, -14.38, 7.13], [-5.86, -13.53, 9.3], [-4.39, -14.38, 11.66], [-5.83, -13.47, 13.98], [-4.47, -14.35, 16.4], [-1.37, -10.42, 33.29], [-4.3, -0.49, 33.29], [-5.17, -10.01, 32.02], [-2.25, -0.91, 32.02], [-4.4, -12.36, 32.04], [-1.48, -13.78, 32.04], [-2.26, -11.39, 31.14], [-5.19, -14.75, 31.14], [-0.76, -9.29, 29.68], [-3.69, -1.62, 29.68], [-5.09, -11.86, 29.74], [-2.16, -14.28, 29.73], [-5.23, -14.73, 28.32], [-2.31, -11.4, 28.32], [-1.52, -13.72, 27.46], [-4.45, -12.41, 27.46], [-2.28, -0.86, 27.31], [-5.21, -10.05, 27.31], [-4.42, -0.35, 26.18], [-1.49, -10.55, 26.18], [-4.41, -10.56, 24.8], [-1.49, -0.35, 24.8], [-2.27, -10.05, 23.67], [-5.2, -0.86, 23.67], [-1.51, -12.42, 23.52], [-4.45, -13.72, 23.52], [-5.23, -11.4, 22.67], [-2.3, -14.73, 22.67], [-3.69, -9.34, 21.28], [-0.78, -1.62, 21.32], [-2.08, -11.88, 21.19], [-5.11, -14.25, 21.23], [-2.29, -14.7, 19.89], [-5.32, -11.48, 19.88], [-4.45, -13.75, 18.85], [-1.53, -12.4, 18.72], [-5.24, -0.88, 19.01], [-2.27, -10.01, 18.84], [-1.5, -0.47, 17.81], [-4.37, -10.66, 17.83], [-1.37, -2.81, 33.29], [-4.3, -8.1, 33.29], [-5.17, -2.39, 32.02], [-2.25, -8.52, 32.02], [-4.4, -4.75, 32.04], [-1.48, -6.17, 32.04], [-2.26, -3.77, 31.14], [-5.19, -7.14, 31.14], [-0.76, -1.68, 29.68], [-3.69, -9.23, 29.68], [-5.09, -4.24, 29.74], [-2.16, -6.67, 29.73], [-5.23, -7.12, 28.32], [-2.31, -3.79, 28.32], [-1.52, -6.11, 27.46], [-4.45, -4.8, 27.46], [-2.28, -8.47, 27.31], [-5.21, -2.44, 27.31], [-4.42, -7.97, 26.18], [-1.49, -2.94, 26.18], [-4.41, -2.94, 24.8], [-1.49, -7.97, 24.8], [-2.27, -2.44, 23.67], [-5.2, -8.48, 23.67], [-1.51, -4.8, 23.52], [-4.45, -6.11, 23.52], [-5.23, -3.79, 22.67], [-2.3, -7.12, 22.67], [-3.71, -1.69, 21.32], [-0.76, -9.18, 21.27], [-2.17, -4.28, 21.23], [-5.0, -6.64, 21.17], [-2.39, -7.05, 19.87], [-5.21, -3.84, 19.87], [-4.46, -6.13, 18.64], [-1.51, -4.8, 18.86], [-5.15, -8.54, 18.84], [-2.28, -2.43, 18.99], [-1.41, -7.95, 17.84], [-4.41, -2.8, 17.8]], "largest_force_eV_per_A": 0.053}, "run_times": ["structure search with the learned potential PET-MAD and D3 (140 atoms): 187 s on 16 vCPUs (AMD EPYC).", "r²SCAN+rVV10 relaxation of a slab in our DFT code, 3 runs (60 to 140 atoms): 113 to 1,398 s each on 16 vCPUs (Intel Xeon).", "r²SCAN+rVV10 single point of a slab in our DFT code, 3 runs (60 to 140 atoms): 104 to 513 s each on 16 vCPUs (Intel Xeon)."]}